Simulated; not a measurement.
{"formula": "Sr2AgAl4Si3", "space_group": "P-4m2", "property": "relaxed structure and formation energy", "method": {"name": "r²SCAN", "program": "dft", "known_error": "On alloys and other crystals with few anions or none in our tests, it missed measured formation enthalpies by 0.05 eV per atom and volumes by 1.5% on average. Its competing phases and elements may have used any of our builds. Put on one zero, their energies agreed within 0.13 meV per atom in nine of ten, but about one magnetic run in fifty ended in another state."}, "notes": ["A learned potential took the relaxation's first steps, and DFT finished it. No distortion of lower symmetry was looked for, except any that an order of spins or orbitals brings, so the crystal may be unstable against one.", "The hull is built from a list of measured and predicted phases of these elements, in the same method. Most of those were relaxed by a learned potential and then loosely by DFT, which in a few left the potential's cell as it was.", "In our tests the cohesive energies of 22 transition metals missed by 0.4 eV per atom on average, and a compound carries its elements' errors in proportion.", "The states at the Fermi level are averaged over about 0.1 eV.", "A label such as Al1 counts that element's sites, in the structure's order.", "The formation energy is relative to fcc Sr (ferromagnetic in r²SCAN, unlike the real metal; the moments lower that metal by about 8 meV per Sr atom), fcc Ag, fcc Al and diamond Si.", "Our list of phases has no other structure of this formula, so none was compared."], "structure": {"cell": {"a": 4.491, "c": 10.304}, "sites": [["Sr", "2g", 0, 0.5, 0.2448], ["Ag", "1a", 0, 0, 0], ["Al", "1c", 0.5, 0.5, 0.5], ["Al", "1d", 0, 0, 0.5], ["Al", "2g", 0, 0.5, 0.873], ["Si", "1b", 0.5, 0.5, 0], ["Si", "2g", 0, 0.5, 0.6247]], "relaxed_in": "r²SCAN", "before_relaxation": {"source": "a calculated one from the Alexandria database", "space_group": "P-4m2", "cell": {"a": 4.506, "c": 10.362}, "sites": [["Sr", "2g", 0, 0.5, 0.2459], ["Ag", "1a", 0, 0, 0], ["Al", "1c", 0.5, 0.5, 0.5], ["Al", "1d", 0, 0, 0.5], ["Al", "2g", 0, 0.5, 0.873], ["Si", "1b", 0.5, 0.5, 0], ["Si", "2g", 0, 0.5, 0.6254]]}}, "values": {"formation_energy_eV_per_atom": -0.263, "energy_above_hull_meV_per_atom": 101, "cohesive_energy_eV_per_atom": 3.75, "band_gap_eV": 0.0, "states_at_fermi_level_per_eV_per_atom": 0.31, "unenhanced_sommerfeld_coefficient_mJ_per_K2_per_mol_of_atoms": 0.74, "density_g_per_cm3": 3.8, "volume_Å3_per_atom": 20.78, "magnetic_order": "none", "dimensions_of_bonding": 3, "is_polar": false, "nearest_neighbours_Å": {"Al–Si": 2.56, "Ag–Al": 2.6, "Sr–Ag": 3.38}, "neighbours": {"Sr": "2 Ag at 3.38 Å, 6 Si (2 at 3.38 and 4 at 3.45 Å) and 8 Al (4 at 3.40 and 4 at 3.46 Å) [1 more Si at 3.91 Å]", "Ag": "4 Al at 2.60 Å, 4 Si at 3.18 Å and 4 Sr at 3.38 Å", "Al1 and Al2": "4 Si at 2.59 Å, 4 Al at 3.18 Å and 4 Sr at 3.46 Å", "Al3": "3 Si (1 at 2.56 and 2 at 2.60 Å), 2 Ag at 2.60 Å and 4 Sr at 3.40 Å", "Si1": "4 Al at 2.60 Å, 4 Ag at 3.18 Å and 4 Sr at 3.38 Å [distorted cuboctahedron]", "Si2": "5 Al (1 at 2.56 and 4 at 2.59 Å) and 4 Sr at 3.45 Å [1 more Sr at 3.91 Å]"}, "lowest_mixture_of_other_formulas": [{"formula": "SrAl2Si2", "space_group": "P-3m1", "share_of_atoms": 0.5, "formation_energy_eV_per_atom": -0.357, "structure_is_from": "the Materials Project"}, {"formula": "SrAgAl2Si", "space_group": "I4mm", "share_of_atoms": 0.5, "formation_energy_eV_per_atom": -0.37, "structure_is_from": "our own calculations"}], "energy_above_that_mixture_meV_per_atom": 101}, "notes_on_the_results": {"notes": ["No moments survive from a start with parallel spins."]}, "run_times": {"relaxation_and_ground_state": ["The learned potential PET-MAD, first guess at the structure, which DFT may not use (10 atoms): 15 s on 4 vCPUs (Intel Xeon).", "r²SCAN single point, 4 runs (10 atoms): from 10 s (192 k-points, light settings) to 22 s (75 k-points, spin-polarised) on 4 vCPUs (AMD EPYC), summing to 63 s.", "r²SCAN relaxation (10 atoms, 196 k-points, 5 steps): 9 s on 16 vCPUs (AMD EPYC).", "r²SCAN single point with band energies (10 atoms, 216 k-points, bands at 121 k-points): 13 s on 16 vCPUs (Intel Xeon).", "Together these used 11 vCPU-minutes."]}}